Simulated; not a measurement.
{"formula": "Pb4La2O7", "space_group": "P-1", "property": "spin–orbit splittings at the band edges", "method": {"name": "r²SCAN with spin–orbit coupling", "program": "dft", "known_error": "In our tests on 11 semiconductors with no atom heavier than tellurium, r²SCAN's split-off energies were typically 5% under the measured ones (in Carrier and Wei, arXiv:cond-mat/0403409), while its gaps are usually too narrow, and its spin splittings have had only one test against measurement (Sakano et al., arXiv:1205.3005)."}, "notes": ["The bands, and so the gap, were made self-consistent with spin–orbit coupling, with no atom moved.", "The crystal has an inversion, which with time reversal keeps every level twofold, so no band's spins are split.", "Coordinates of k are in the reciprocal axes of the conventional cell.", "The remaining notes are on the crystal's structure and ground state.", "The gap in r²SCAN+rVV10 is typically 20 to 30% too narrow, by our tests."], "values": {"r²SCAN_gap_without_the_coupling_eV": 2.66, "r²SCAN_gap_with_the_coupling_eV": 2.56, "valence_top_at": "zone-boundary point k = (0, 0, 0.5)", "conduction_bottom_at": "near k = (0.17, −0.17, 0)", "valence_spin_splitting_meV": 0, "valence_spin_splitting_coefficient_α_eV_Å": 0, "conduction_spin_splitting_meV": 0, "conduction_spin_splitting_coefficient_α_eV_Å": 0}, "structure": {"cell": {"a": 7.681, "b": 7.69, "c": 10.159, "alpha": 72.51, "beta": 84.32, "gamma": 62.06}, "sites": [["Pb", "2i", 0.1349, 0.0562, 0.1614], ["Pb", "2i", 0.1709, 0.5573, 0.1882], ["Pb", "2i", 0.3155, 0.3972, 0.846], ["Pb", "2i", 0.351, 0.9262, 0.8129], ["La", "2i", 0.0016, 0.2623, 0.4675], ["La", "2i", 0.4898, 0.7623, 0.4658], ["O", "2i", 0.0372, 0.3507, 0.2051], ["O", "2i", 0.1334, 0.9408, 0.3862], ["O", "2i", 0.1436, 0.2431, 0.8048], ["O", "2i", 0.1873, 0.463, 0.4138], ["O", "2i", 0.3336, 0.0221, 0.5878], ["O", "2i", 0.3522, 0.5415, 0.6286], ["O", "2i", 0.454, 0.9278, 0.2037]], "relaxed_in": "r²SCAN+rVV10", "starting_structure": "a measured one from the Crystallography Open Database"}, "ground_state": {"method": "r²SCAN+rVV10", "program": "dft", "energy_above_hull_meV_per_atom": 0, "magnetic_order": "none"}, "notes_on_the_results": {"notes": ["Without the coupling, neither edge is a threefold level that lies clear of the other bands, so no split-off energy is given."]}, "run_times": {"this_property": ["r²SCAN single point (26 atoms, 18 k-points): 22 s on 4 vCPUs (AMD EPYC).", "r²SCAN single point (26 atoms, 90 k-points): 24 s on 16 vCPUs (AMD EPYC).", "r²SCAN single point with band energies, 3 runs (26 atoms, 18 k-points): from 12 s (bands at 15 k-points) to 36 s (bands at 92 k-points) on 16 vCPUs (AMD EPYC), summing to 63 s.", "r²SCAN+SOC single point with band energies (26 atoms, 18 k-points, with a search for the band edges over many further k-points): 38 s on 16 vCPUs (AMD EPYC).", "Together these used 35 vCPU-minutes."]}}